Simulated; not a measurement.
{"material": "amorphous SiO₂/largely crystalline HfO₂ with an oxide layer of 75% Ti and 25% Hg", "family": "dipole layers between amorphous silica and largely crystalline hafnia", "design": {"dopant": "Ti", "codopant": "Hg", "share": 25}, "added_cations_1e14_per_cm2": {"Hg": 1.81, "Ti": 5.44}, "method": "Learned potentials made this structure. NEP89 quenched the two films, and PET-MAD relaxed them, and then, with every mass set to 25 u, melted the middle of the stack at 5000 K, held it at 3200 K for 4.5 ps, cooled it to 1400 K in 9 ps and then to 100 K, and relaxed it. r²SCAN at 500 eV (PAW, Γ point, dipole correction) then relaxed it for up to 12 steps, towards 0.12 eV/Å. Atoms tagged 0 stayed where the potentials put them, and those tagged 2 moved as one body. The undoped stacks' and crystalline oxides' values were calculated beforehand in the DFT code, with the same PAW files. A threshold shift is the vacuum step of a blank, which is the same stack with a layer of HfO₂, less this stack's.", "check_against_measurements": "This method missed its check: for six elements, differences between mean shifts were 0.32 V off, where 0.25 was allowed and predicting no change gives 0.44. That supports a large change's direction, and not its size. The other quantities are unchecked. No measured shift was compared for Hg. Measured with Ti alone, in other stacks: about +0.25 V for 1 nm of its oxide (Maeng et al., Applied Physics Letters 96, 082905, 2010).", "limits": "There is no silicon channel, gate metal or fixed charge, and the layer was put at the interface by hand. The potentials have no explicit long-range electrostatics. PET-MAD's energies favour large dipoles more than r²SCAN's do, so it probably exaggerates differences between layers. The slab's free faces can set its gap. The melt's height is fixed by an assumed volume for each oxide, which the added thickness mostly repeats.", "note": "This is one small glass. Its step scatters from glass to glass by 0.6 to 1.2 V, depending on the layer, so only the mean of many is a prediction. A state's shares are as the DFT code divides it among the atoms, and another division would give other shares.", "zero_of_the_shifts": "The blank only adds HfO₂ to HfO₂, which should shift nothing, yet its vacuum step lies 0.26 ± 0.05 V from that of the stack with no layer, for an unknown cause. So the zero of these shifts is unsure by about that much, and those from the blank were mostly more negative than the measured ones.", "threshold_shift_of_all_cells_V": {"mean": -0.39, "standard_error": 0.068, "cells": 112, "mean_from_the_stack_with_no_layer": -0.12}, "left_out_of_the_mean_because": "the gap was under 0.2 eV", "r2SCAN": {"vacuum_step_hafnia_less_silica_eV": -1.265, "slab_gap_eV": 0.028, "highest_filled_state_shares": {"Si": 0.0, "O": 0.95, "Hf": 0.04, "Hg": 0.0, "Ti": 0.0}, "lowest_empty_state_shares": {"Si": 0.01, "O": 0.64, "Hf": 0.01, "Hg": 0.31, "Ti": 0.02}, "threshold_shift_V": -0.262, "largest_force_left_eV_per_angstrom": 0.612, "dopants": {"Hg": {"effective_coordination_number": 1.59, "oxygen_bond_angstrom": 2.153, "share_of_its_oxygens_on_Si": 0.33, "share_of_its_oxygens_on_Hf": 0.33}, "Ti": {"effective_coordination_number": 4.57, "oxygen_bond_angstrom": 1.896, "share_of_its_oxygens_on_Si": 0.42, "share_of_its_oxygens_on_Hf": 0.58}}, "Si_O_Si_bridges": 42, "oxygens_on_one_Si": 12, "O_O_bonds": 0}, "structure_from_the_learned_potentials": {"cell_angstrom": [10.5, 10.5, 29.0], "elements": "Si O O O O O O O O O Si O Si O O Si Si Si O O O O Si O O O O O Si O O Si O O O Si Si O O O O O O O O Si O Si O O Si Si Si O Si Si Si Si O O Si O O Si O O O Si O O Si O O O Hf Hf Hf O O Hf Hf O O O O Hf O O O Hf O O Hf O O O Hf O O Hf Hf Hf O Hf O O O O Hf O Hf O O O Hf Hf O O O O Hf O Hf O Hf O O O O Hf O O O O O O O Hf O O O O Hf Hf O Hg O O Ti O Ti O O Ti O O O O Ti O Ti Hg O O O Ti", "tags": "1011111110001011000010010010010011111100010010001011111110001100110001112112111111112222111212121212212112212222211121222121221212221121112112221111111111111111111111", "positions_angstrom": [[6.456, 3.757, 11.518], [1.604, 3.578, 8.776], [9.061, 1.657, 9.647], [0.17, 3.219, 10.974], [6.223, 4.521, 12.897], [8.481, 9.58, 9.841], [7.605, 0.047, 15.264], [6.002, 4.708, 10.266], [5.26, 9.536, 11.175], [5.848, 6.997, 9.139], [1.526, 3.075, 7.243], [8.261, 9.441, 5.512], [9.301, 2.36, 11.075], [1.726, 1.472, 7.178], [1.844, 7.68, 11.98], [4.812, 7.917, 14.99], [8.939, 3.014, 6.158], [4.393, 4.19, 7.185], [9.164, 0.213, 7.635], [5.529, 4.785, 6.127], [3.604, 0.841, 10.507], [5.599, 0.946, 6.34], [9.341, 0.075, 6.017], [0.23, 7.941, 9.5], [7.541, 5.536, 7.696], [2.897, 3.779, 6.579], [3.384, 1.987, 13.028], [0.413, 10.182, 5.755], [8.28, 0.438, 8.955], [8.332, 2.407, 14.179], [4.138, 5.215, 8.418], [7.196, 8.347, 6.144], [1.476, 5.433, 10.687], [7.427, 10.062, 12.666], [1.022, 9.89, 10.872], [0.73, 8.84, 12.117], [1.468, 9.012, 9.547], [5.441, 2.473, 11.43], [1.435, 9.415, 7.995], [3.192, 10.084, 6.107], [8.231, 4.339, 5.455], [9.511, 1.226, 12.188], [5.116, 2.912, 7.881], [6.744, 0.899, 8.67], [8.378, 6.942, 9.906], [7.1, 5.345, 6.137], [7.702, 2.66, 7.182], [7.386, 6.855, 8.64], [2.498, 5.504, 13.145], [7.171, 6.848, 5.456], [1.504, 3.856, 10.351], [4.92, 5.786, 9.74], [3.858, 2.126, 11.484], [8.004, 3.312, 11.319], [4.196, 9.921, 9.972], [9.302, 8.23, 10.262], [5.877, 9.641, 12.723], [1.708, 10.411, 6.739], [7.702, 8.119, 7.674], [9.097, 1.572, 5.366], [0.982, 10.275, 14.967], [5.526, 8.216, 13.531], [4.488, 10.1, 8.336], [6.295, 1.896, 7.479], [3.047, 8.76, 9.862], [3.598, 3.75, 17.725], [5.653, 8.899, 6.162], [4.717, 10.113, 6.727], [10.487, 3.394, 6.669], [2.916, 3.308, 10.921], [2.476, 6.215, 11.705], [3.922, 6.262, 10.925], [4.602, 5.896, 23.634], [8.692, 5.579, 18.916], [2.584, 7.552, 19.587], [6.04, 9.399, 22.107], [10.296, 2.306, 18.284], [3.558, 2.365, 19.769], [0.799, 9.463, 13.573], [7.664, 0.602, 19.406], [10.5, 5.945, 18.096], [9.117, 0.589, 17.951], [6.212, 2.331, 19.873], [3.437, 8.08, 17.678], [2.16, 5.898, 23.582], [0.79, 2.398, 22.102], [9.852, 9.398, 23.633], [4.926, 0.649, 21.816], [1.107, 7.66, 18.188], [4.912, 2.244, 18.181], [6.328, 0.53, 17.82], [10.174, 7.648, 21.819], [5.03, 9.307, 18.295], [4.927, 7.647, 21.82], [2.894, 5.847, 16.484], [10.176, 4.149, 21.818], [10.332, 9.472, 18.274], [2.16, 2.399, 23.575], [8.798, 9.326, 19.676], [8.706, 4.147, 23.21], [6.043, 2.398, 22.112], [7.257, 4.188, 19.381], [9.852, 5.898, 23.633], [7.65, 7.553, 19.39], [3.822, 0.511, 18.041], [4.926, 4.147, 21.819], [2.202, 0.646, 21.62], [0.92, 4.139, 18.097], [0.791, 5.899, 22.107], [2.16, 9.402, 23.58], [3.454, 4.146, 23.208], [7.411, 2.401, 23.589], [7.454, 4.144, 21.626], [9.714, 8.272, 11.842], [2.47, 4.122, 19.469], [1.786, 4.93, 14.883], [7.454, 0.653, 21.626], [0.951, 5.92, 19.962], [7.453, 7.648, 21.626], [4.601, 9.397, 23.631], [3.454, 0.646, 23.205], [8.675, 2.589, 19.436], [6.04, 5.897, 22.109], [3.636, 9.291, 19.878], [3.455, 7.646, 23.209], [7.41, 9.401, 23.58], [6.298, 9.478, 19.974], [2.204, 4.15, 21.621], [1.026, 9.464, 19.967], [8.705, 7.647, 23.209], [9.854, 2.397, 23.63], [10.174, 0.647, 21.815], [9.15, 7.758, 17.748], [3.846, 4.032, 15.046], [4.601, 2.395, 23.634], [3.512, 5.831, 19.575], [1.091, 0.703, 18.041], [2.462, 0.59, 19.538], [7.411, 5.899, 23.582], [6.112, 4.018, 17.709], [6.425, 5.906, 20.055], [2.203, 7.648, 21.625], [0.791, 9.398, 22.106], [8.706, 0.648, 23.21], [9.532, 3.227, 16.644], [7.44, 5.695, 13.99], [6.36, 7.799, 18.021], [5.233, 9.151, 16.038], [4.491, 4.924, 16.452], [0.781, 9.195, 16.187], [2.117, 7.657, 16.418], [0.639, 6.333, 16.069], [5.275, 6.469, 15.582], [8.586, 0.708, 13.724], [10.25, 0.852, 14.875], [1.02, 2.381, 20.001], [1.585, 2.916, 15.187], [3.174, 7.994, 14.942], [9.995, 2.901, 14.966], [10.376, 4.492, 14.25], [3.272, 2.071, 14.818], [8.412, 7.125, 15.83], [2.422, 0.467, 15.108], [4.831, 1.845, 15.975], [5.254, 0.222, 13.808], [5.912, 0.325, 15.551]]}, "structure_after_r2SCAN": {"cell_angstrom": [10.5, 10.5, 29.0], "elements": "Si O O O O O O O O O Si O Si O O Si Si Si O O O O Si O O O O O Si O O Si O O O Si Si O O O O O O O O Si O Si O O Si Si Si O Si Si Si Si O O Si O O Si O O O Si O O Si O O O Hf Hf Hf O O Hf Hf O O O O Hf O O O Hf O O Hf O O O Hf O O Hf Hf Hf O Hf O O O O Hf O Hf O O O Hf Hf O O O O Hf O Hf O Hf O O O O Hf O O O O O O O Hf O O O O Hf Hf O Hg O O Ti O Ti O O Ti O O O O Ti O Ti Hg O O O Ti", "tags": "1011111110001011000010010010010011111100010010001011111110001100110001112112111111112222111212121212212112212222211121222121221212221121112112221111111111111111111111", "positions_angstrom": [[6.36, 3.733, 11.53], [1.604, 3.578, 8.776], [9.045, 1.6, 9.756], [0.082, 3.303, 10.949], [6.16, 4.437, 12.961], [8.477, 9.561, 9.82], [7.626, -0.563, 15.155], [5.953, 4.722, 10.315], [5.246, 9.511, 11.059], [5.848, 6.997, 9.139], [1.526, 3.075, 7.243], [8.261, 9.441, 5.512], [9.245, 2.417, 11.12], [1.726, 1.472, 7.178], [1.845, 7.692, 11.957], [4.591, 7.879, 14.801], [8.939, 3.014, 6.158], [4.393, 4.19, 7.185], [9.164, 0.213, 7.635], [5.529, 4.785, 6.127], [3.545, 0.825, 10.438], [5.599, 0.946, 6.34], [9.341, 0.075, 6.017], [0.213, 7.908, 9.472], [7.541, 5.536, 7.696], [2.897, 3.779, 6.579], [3.264, 1.749, 12.96], [0.413, 10.182, 5.755], [8.28, 0.438, 8.955], [7.828, 1.857, 14.318], [4.138, 5.215, 8.418], [7.196, 8.347, 6.144], [1.444, 5.474, 10.578], [7.458, 9.764, 12.491], [0.985, 9.881, 10.823], [0.712, 8.825, 12.057], [1.446, 8.981, 9.517], [5.329, 2.473, 11.458], [1.435, 9.415, 7.995], [3.192, 10.084, 6.107], [8.231, 4.339, 5.455], [9.482, 1.434, 12.391], [5.116, 2.912, 7.881], [6.744, 0.899, 8.67], [8.365, 6.915, 9.914], [7.1, 5.345, 6.137], [7.702, 2.66, 7.182], [7.386, 6.855, 8.64], [2.304, 5.446, 13.053], [7.171, 6.848, 5.456], [1.445, 3.88, 10.328], [4.899, 5.803, 9.732], [3.754, 2.078, 11.447], [7.906, 3.303, 11.334], [4.14, 9.905, 9.916], [9.287, 8.209, 10.231], [5.861, 9.527, 12.571], [1.708, 10.411, 6.739], [7.702, 8.119, 7.674], [9.097, 1.572, 5.366], [0.852, 10.205, 14.925], [5.372, 8.138, 13.364], [4.488, 10.1, 8.336], [6.295, 1.896, 7.479], [3.021, 8.721, 9.842], [3.34, 3.606, 17.432], [5.653, 8.899, 6.162], [4.717, 10.113, 6.727], [10.487, 3.394, 6.669], [2.806, 3.295, 10.988], [2.417, 6.214, 11.64], [3.894, 6.257, 10.928], [4.358, 5.777, 23.372], [8.457, 5.455, 18.671], [2.387, 7.412, 19.352], [5.797, 9.28, 21.846], [10.079, 2.18, 18.031], [3.329, 2.267, 19.505], [0.714, 9.514, 13.475], [7.46, 0.49, 19.174], [10.265, 5.817, 17.848], [8.919, 0.453, 17.748], [5.989, 2.214, 19.604], [3.286, 7.922, 17.425], [1.916, 5.779, 23.321], [0.546, 2.279, 21.84], [9.609, 9.279, 23.372], [4.682, 0.53, 21.554], [0.936, 7.508, 17.94], [4.699, 2.146, 17.942], [6.175, 0.441, 17.508], [9.931, 7.529, 21.558], [4.811, 9.213, 18.042], [4.683, 7.528, 21.559], [2.622, 5.728, 16.215], [9.932, 4.03, 21.556], [10.146, 9.355, 18.079], [1.916, 2.279, 23.314], [8.571, 9.202, 19.466], [8.463, 4.028, 22.949], [5.8, 2.279, 21.851], [7.031, 4.077, 19.139], [9.609, 5.778, 23.372], [7.445, 7.427, 19.159], [3.645, 0.404, 17.808], [4.682, 4.028, 21.558], [1.958, 0.527, 21.359], [0.683, 4.014, 17.802], [0.548, 5.78, 21.846], [1.916, 9.283, 23.319], [3.21, 4.027, 22.946], [7.167, 2.282, 23.328], [7.21, 4.024, 21.365], [9.708, 8.229, 11.811], [2.212, 3.998, 19.214], [1.439, 4.801, 14.681], [7.21, 0.534, 21.365], [0.733, 5.78, 19.7], [7.209, 7.529, 21.364], [4.357, 9.278, 23.37], [3.21, 0.527, 22.944], [8.448, 2.487, 19.161], [5.797, 5.778, 21.848], [3.42, 9.168, 19.613], [3.211, 7.527, 22.948], [7.167, 9.282, 23.319], [6.06, 9.388, 19.701], [1.96, 4.03, 21.36], [0.821, 9.336, 19.725], [8.462, 7.528, 22.948], [9.611, 2.277, 23.369], [9.931, 0.528, 21.554], [8.984, 7.625, 17.588], [3.634, 3.916, 14.836], [4.358, 2.276, 23.373], [3.294, 5.684, 19.294], [0.894, 0.585, 17.794], [2.259, 0.475, 19.293], [7.167, 5.78, 23.321], [5.852, 3.94, 17.452], [6.182, 5.808, 19.777], [1.96, 7.528, 21.364], [0.547, 9.279, 21.844], [8.463, 0.528, 22.949], [9.276, 3.097, 16.379], [7.133, 5.968, 13.877], [6.25, 7.773, 17.703], [5.033, 9.156, 15.791], [4.257, 4.796, 16.237], [0.576, 9.035, 16.024], [1.931, 7.511, 16.212], [0.324, 6.214, 15.81], [5.074, 6.416, 15.36], [8.488, 0.358, 13.632], [10.081, 0.721, 14.887], [0.782, 2.272, 19.735], [1.299, 2.806, 14.942], [2.973, 7.96, 14.732], [9.687, 2.705, 14.731], [10.027, 4.296, 13.984], [3.068, 1.985, 14.712], [8.146, 7.698, 15.6], [2.283, 0.384, 15.13], [4.703, 1.717, 15.746], [5.391, 0.177, 13.641], [5.905, 0.273, 15.412]]}, "run_times": ["melt and quench of 2 cells with the learned potential PET-MAD, 64 runs (166 atoms): 3,304 to 5,383 s each on 4 vCPUs (AMD EPYC, Intel Xeon).", "r²SCAN relaxation, 123 runs (166 atoms): 114 to 1,283 s each on 16 vCPUs (AMD EPYC, Intel Xeon).", "HSE06 single point, 4 runs (166 atoms): 434 to 530 s each on 16 vCPUs (AMD EPYC)."]}